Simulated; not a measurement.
{"formula": "Sr3Zn3In", "space_group": "Cmcm", "property": "surface energy and work function", "of": {"face": "(0 0 1)", "terminations": ["Sr, with Zn at 0.11 Å beneath it as cut", "SrZn, with Sr at 2.17 Å beneath it as cut"]}, "method": {"name": "r²SCAN on a slab", "program": "dft", "known_error": "In our r²SCAN tests, work functions were 0.2 eV too low on average and up to 0.7 (37 faces of 16 crystals), and five elements' mean surface energies within 21% of measurement; compounds' are untested."}, "notes": ["The surface stress is rough: in our test on one face of a metal, it went from 0.8 to 1.9 N/m with the mesh and the thickness.", "The cut breaks 14.9 Sr–Zn (3.38 to 3.39 Å), 11.1 Sr–Sr (4.00 Å), 3.7 Sr–In (3.71 Å) and 3.7 Zn–Zn (2.65 Å) bonds per nm², for the two new faces together.", "The slab's two sides differ, so its energy and stress are their means, and any pair of numbers is in the order of the terminations.", "The slab is bare and stoichiometric. A learned potential (PET-OMat) chose its cut and starting positions, from which r²SCAN relaxed it, with its middle held. A reconstruction may have been missed, and no other thickness was tried."], "values": {"mean_surface_energy_J_per_m2": 0.6, "work_function_eV": [2.28, 2.74], "mean_tensile_surface_stress_averaged_over_directions_N_per_m": 0.4, "outer_atoms_move_out_from_slab_middle_A": [{"Sr": 0.05}, {"Sr": 0.02, "Zn": -0.24}]}, "structure": {"cell": {"a": 4.679, "b": 11.509, "c": 14.815}, "sites": [["Sr", "4c", 0, 0.0101, 0.25], ["Sr", "8f", 0, 0.2813, 0.6033], ["Zn", "4c", 0, 0.3142, 0.25], ["Zn", "8f", 0, 0.431, 0.0958], ["In", "4a", 0, 0, 0]], "relaxed_in": "r²SCAN", "starting_structure": "a calculated one from the Alexandria database", "slab": {"atoms": 14, "thickness_A": 14.8, "surface_cell": {"a": 4.68, "b": 6.21, "gamma": 67.9}}}, "ground_state": {"method": "r²SCAN", "program": "dft", "energy_above_hull_meV_per_atom": 16, "magnetic_order": "none"}, "notes_on_the_results": {"notes": ["Another cut of this face gives 0.73 J/m²."]}, "run_times": {"this_property": ["The learned potential PET-OMat, first guess at the structure, which DFT may not use (14 atoms): 9 s on 4 vCPUs (AMD EPYC).", "The learned potential PET-OMat, screening and relaxations of candidate slabs, 3 runs (at most 112 atoms): from 41 s (1 face) to 8.1 min (14 faces) on 16 vCPUs, summing to 9.6 min.", "r²SCAN relaxation in a fixed cell, 4 runs (cell with vacuum): from 26 s (14 atoms, 64 k-points, 5 steps) to 72 s (70 atoms, 12 k-points, 7 steps) on 16 vCPUs, summing to 3.2 min.", "r²SCAN single point, 8 runs: from 15 s (14 atoms, 576 k-points) to 65 s (14 atoms, 560 k-points) on 16 vCPUs, summing to 5.7 min.", "Together these used 4.9 vCPU-hours.", "These runs were for 4 cuts of its faces together."]}}